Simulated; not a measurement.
{"formula": "KNaMg2Si4O10F2", "space_group": "C2/m", "property": "electric field gradients and quadrupole couplings", "method": {"name": "r²SCAN", "program": "dft", "known_error": "In our tests on 74 crystals, 83 quadrupole couplings of various elements lay typically 10% from the measured ones, and within 25% four times in five, though small ones can be far off."}, "notes": ["The gradients are for atoms at rest. Vzz is the tensor's principal value of largest size. A coupling is the size of eQVzz/h, for the isotope's tabulated quadrupole moment Q (Stone, IAEA, INDC(NDS)-0833, 2021). A site's number counts its element's sites in the structure's order.", "The remaining notes are on the crystal's structure and ground state.", "The gap in r²SCAN is typically 20 to 30% too narrow, by our tests."], "structure": {"cell": {"a": 5.291, "b": 9.079, "c": 10.238, "beta": 101.25}, "sites": [["K", "2a", 0, 0, 0], ["Na", "2d", 0, 0.5, 0.5], ["Mg", "4h", 0, 0.1659, 0.5], ["Si", "8j", 0.0816, 0.33, 0.2259], ["O", "4i", 0.447, 0, 0.8307], ["O", "8j", 0.1407, 0.3187, 0.3833], ["O", "8j", 0.1909, 0.2473, 0.8403], ["F", "4i", 0.0945, 0, 0.3913]], "relaxed_in": "r²SCAN", "starting_structure": "a calculated one from the Materials Project"}, "values": {"sites": {"K": {"Vzz_1e21_V_per_m2": 0.89, "asymmetry": 0.6, "isotope": "39K", "quadrupole_coupling_size_MHz": 1.29, "highest_NQR_line_MHz": 0.684}, "Na": {"Vzz_1e21_V_per_m2": 0.62, "asymmetry": 0.07, "Vzz_axis": "at 29° to its shortest bond (to F)", "isotope": "23Na", "quadrupole_coupling_size_MHz": 1.56, "highest_NQR_line_MHz": 0.78}, "Mg": {"Vzz_1e21_V_per_m2": -0.36, "asymmetry": 0.01, "isotope": "25Mg", "quadrupole_coupling_size_MHz": 1.74, "highest_NQR_line_MHz": 0.522}, "Si": {"Vzz_1e21_V_per_m2": -2.52, "asymmetry": 0.11}, "O1": {"Vzz_1e21_V_per_m2": 8.78, "asymmetry": 0.2, "isotope": "17O", "quadrupole_coupling_size_MHz": 5.43, "highest_NQR_line_MHz": 1.62}, "O2": {"Vzz_1e21_V_per_m2": 5.4, "asymmetry": 0.26, "isotope": "17O", "quadrupole_coupling_size_MHz": 3.34, "highest_NQR_line_MHz": 0.99}, "O3": {"Vzz_1e21_V_per_m2": 8.46, "asymmetry": 0.19, "isotope": "17O", "quadrupole_coupling_size_MHz": 5.24, "highest_NQR_line_MHz": 1.56}, "F": {"Vzz_1e21_V_per_m2": -1.95, "asymmetry": 0.41}}}, "ground_state": {"method": "r²SCAN", "program": "dft", "energy_above_hull_meV_per_atom": 0, "magnetic_order": "none"}, "run_times": {"this_property": ["r²SCAN single point with electric field gradients (20 atoms, 144 k-points): 6 s on 16 vCPUs (AMD EPYC)."]}}